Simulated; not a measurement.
{"formula": "Mo3Zn3C", "space_group": "Fd-3m", "property": "relaxed structure and formation energy", "method": {"name": "r²SCAN", "program": "dft", "known_error": "On alloys and other crystals with few anions or none in our tests, it missed measured formation enthalpies by 0.05 eV per atom and volumes by 1.5% on average. Its competing phases and elements may have used any of our builds. Put on one zero, their energies agreed within 0.13 meV per atom in nine of ten, but about one magnetic run in fifty ended in another state."}, "notes": ["A learned potential took the relaxation's first steps, and DFT finished it. No distortion of lower symmetry was looked for, except any that an order of spins or orbitals brings, so the crystal may be unstable against one.", "The hull is built from a list of measured and predicted phases of these elements, in the same method. Most of those were relaxed by a learned potential and then loosely by DFT, which in a few left the potential's cell as it was.", "In our tests the cohesive energies of 22 transition metals missed by 0.4 eV per atom on average, and a compound carries its elements' errors in proportion.", "A label such as Zn1 counts that element's sites, in the structure's order.", "The formation energy is relative to bcc Mo, hcp Zn and graphite.", "Our list of phases has no other structure of this formula, so none was compared."], "caution": "Some of these results are doubtful; see the notes after them.", "structure": {"origin_choice": 2, "cell": {"a": 11.314}, "sites": [["Mo", "48f", 0.4363, 0.125, 0.125], ["Zn", "16c", 0, 0, 0], ["Zn", "32e", 0.2094, 0.2094, 0.2094], ["C", "16d", 0.5, 0.5, 0.5]], "relaxed_in": "r²SCAN", "before_relaxation": {"source": "a calculated one from the Alexandria database", "space_group": "Fd-3m", "origin_choice": 2, "cell": {"a": 11.413}, "sites": [["Mo", "48f", 0.4368, 0.125, 0.125], ["Zn", "16c", 0, 0, 0], ["Zn", "32e", 0.2101, 0.2101, 0.2101], ["C", "16d", 0.5, 0.5, 0.5]]}}, "values": {"formation_energy_eV_per_atom": -0.12, "energy_above_hull_meV_per_atom": 0, "cohesive_energy_eV_per_atom": 4.25, "band_gap_eV": 0.0, "states_at_fermi_level_per_eV_per_atom": 0.12, "unenhanced_sommerfeld_coefficient_mJ_per_K2_per_mol_of_atoms": 0.28, "density_g_per_cm3": 9.1, "volume_Å3_per_atom": 12.93, "magnetic_order": "none", "dimensions_of_bonding": 3, "is_polar": false, "nearest_neighbours_Å": {"Mo–C": 2.13, "Zn–Zn": 2.46}, "neighbours": {"Mo": "2 C at 2.13 Å (140° apart), 6 Zn (2 at 2.66, 2 at 2.90 and 2 at 2.91 Å) and 8 Mo (4 at 2.99 and 4 at 3.02 Å)", "Zn1": "6 Zn at 2.46 Å and 6 Mo at 2.91 Å [icosahedron]", "Zn2": "6 Zn (3 at 2.46 and 3 at 2.70 Å) and 6 Mo (3 at 2.66 and 3 at 2.90 Å) [icosahedron]", "C": "6 Mo at 2.13 Å [CMo₆ octahedron]"}, "lowest_mixture_of_other_formulas": [{"formula": "MoZn3", "space_group": "Pm-3m", "share_of_atoms": 0.571, "formation_energy_eV_per_atom": -0.078, "structure_is_from": "OQMD"}, {"formula": "Mo2C", "space_group": "Pbcn", "share_of_atoms": 0.429, "formation_energy_eV_per_atom": -0.132, "structure_is_from": "the Materials Project"}], "energy_above_that_mixture_meV_per_atom": -19}, "notes_on_the_results": {"notes": ["The states at the Fermi level are averaged over about 0.1 eV. Its bands overlap so little that this average may be what gives it most of them, so they and the Sommerfeld coefficient are only rough.", "No lower state came from starting with parallel spins.", "It has no gap, as the valence and conduction bands overlap, by at least 0.11 eV.", "Its bands, in r²SCAN, touch or overlap only slightly, and that functional can close a real gap."]}, "run_times": {"relaxation_and_ground_state": ["The learned potential PET-MAD, first guess at the structure, which DFT may not use (28 atoms): 14 s on 4 vCPUs (AMD EPYC).", "r²SCAN single point, 4 runs (28 atoms): from 19 s (5×5×5 k-mesh, light settings) to 34 s (6×6×6 k-mesh) on 4 vCPUs (Intel Xeon), summing to 1.7 min.", "r²SCAN single point, 2 runs (28 atoms, 5×5×5 k-mesh, spin-polarised, light settings): 12 to 13 s each on 16 vCPUs (Intel Xeon).", "r²SCAN relaxation, 2 runs (28 atoms): 7 s (4×4×4 k-mesh, 6 steps) and 13 s (5×5×5 k-mesh, 3 steps) on 16 vCPUs.", "r²SCAN single point with band energies, 4 runs (28 atoms, 5×5×5 k-mesh): from 8 s (bands at 29 k-points) to 52 s (bands at 96 k-points) on 16 vCPUs, summing to 1.7 min.", "Together these used 47 vCPU-minutes."]}}